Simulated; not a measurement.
{"formula": "RbAg2IrCl6", "space_group": "R-3", "property": "electric field gradients and quadrupole couplings", "method": {"name": "r²SCAN+rVV10", "program": "dft", "known_error": "These runs use's own PAW data, which differ from the ground state's."}, "notes": ["The gradients are for atoms at rest. Vzz is the tensor's principal value of largest size. A coupling is the size of eQVzz/h, for the isotope's tabulated quadrupole moment Q (Stone, IAEA, INDC(NDS)-0833, 2021).", "Spin–orbit coupling is left out, which can move the gradients at and beside Ir. In our tests it moved some heavy elements' by next to nothing, and Bi's in Bi₂Se₃ by over half.", "The remaining notes are on the crystal's structure and ground state.", "r²SCAN+rVV10 puts Cu's and Ag's filled d levels too high, so such a compound's gap is typically 1 to 2 eV too narrow, and can close."], "values": {"sites": {"Rb": {"Vzz_1e21_V_per_m2": -2.19, "asymmetry": 0.0, "isotope": "87Rb", "quadrupole_coupling_size_MHz": 7.06, "highest_NQR_line_MHz": 3.53}, "Ag": {"Vzz_1e21_V_per_m2": 4.23, "asymmetry": 0.0}, "Ir": {"Vzz_1e21_V_per_m2": 0.66, "asymmetry": 0.0, "Vzz_axis": "along c", "isotope": "191Ir", "quadrupole_coupling_size_MHz": 13.0, "highest_NQR_line_MHz": 6.48}, "Cl": {"Vzz_1e21_V_per_m2": 16.7, "asymmetry": 0.14, "isotope": "35Cl", "quadrupole_coupling_size_MHz": 33.0, "highest_NQR_line_MHz": 16.6}}}, "structure": {"cell": {"a": 6.661, "c": 21.609}, "sites": [["Rb", "3a", 0, 0, 0], ["Ag", "6c", 0, 0, 0.1753], ["Ir", "3b", 0, 0, 0.5], ["Cl", "18f", 0.0041, 0.2897, 0.563]], "relaxed_in": "r²SCAN+rVV10", "starting_structure": "a calculated one from the Alexandria database"}, "ground_state": {"method": "r²SCAN+rVV10", "program": "dft", "energy_above_hull_meV_per_atom": 37, "magnetic_order": "none"}, "notes_on_the_results": {"notes": ["By Löwdin's projections in the DFT code, Ir's d orbitals hold 7.64 electrons, and dxy + dx²−y² − (dxz + dyz)/2 − dz² is +0.02, with z along the axis of Vzz. These counts move charge from anions to cations, so they compare only between sites with like neighbours, and to about 0.03 electron. A positive imbalance makes Vzz more positive, but uneven p orbitals, which aren't counted, often outweigh it.", "The gradient at Ir is less sure than the known error says."]}, "run_times": {"this_property": ["r²SCAN+rVV10 single point with electric field gradients (10 atoms, 196 k-points): 36 s on 4 vCPUs (Intel Xeon).", "r²SCAN+rVV10 single point (10 atoms, 196 k-points): 20 s on 16 vCPUs (Intel Xeon).", "Together these used 7.7 vCPU-minutes."]}}